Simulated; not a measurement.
{"formula": "RbKPb2Sb2", "space_group": "P3m1", "property": "orbital make-up of the electronic states", "method": {"name": "r²SCAN+rVV10, with Löwdin's projections of the states", "program": "our DFT code", "known_error": "In our tests on 61 crystals, our DFT code and VASP agreed within 0.05 eV on a centre and 1 point on a share nine times in ten, but another choice of orbitals often changes a share by 10 to 60% of itself, and typically moves a centre by 0.1 eV, or by 0.3 for an early metal's d and 0.7 for a metal's p."}, "notes": ["Our DFT code projects the states on free atoms' orbitals, made orthogonal by Löwdin's method, and our own script averages over energy, so counts and shares are approximate.", "A shell's centre is the mean energy of the middle 80% of its filled states, over all its element's atoms, and its marks are the means around their 10% and 90% points. Its count includes its share of the bonds, so a formally empty shell has one too.", "Energies are from the valence-band top, and states are counted down to −17 eV. A shell may have gaps between its marks, so its centre is a mean and needn't be a level. Weight in a distant band can pull a mark far out, and the centre too.", "The shares of the highest filled and the lowest empty state are means over any states that are degenerate with them. Those within 0.3 eV can differ, since a flatter band nearby can outweigh that state.", "The rest of the states lies in shells that aren't named, such as most elements' outer s, or in no orbital, as between the atoms. Most metals' empty p shells aren't projected on, so their neighbours' counts and shares take in part of that weight.", "These states are calculated without spin–orbit coupling, which would split Pb 6p, Rb 4p and Sb 5p, and could mix or swap the make-up of the band edges.", "The remaining notes are on the crystal's structure and ground state.", "The ground state's two gaps alone don't show whether spin–orbit coupling has inverted the bands.", "Without spin–orbit coupling, the gap in r²SCAN+rVV10 of a compound of Pb, Bi or Po can be far wider than the real one, as it is in PbTe and Bi₂Te₃.", "With spin–orbit coupling a gap in r²SCAN+rVV10 is usually too narrow, unless the bands are inverted, so it needn't be nearer the real one than the gap without."], "structure": {"cell": {"a": 4.553, "c": 12.855}, "sites": [["Rb", "1a", 0, 0, 0], ["K", "1b", "1/3", "2/3", 0.5007], ["Pb", "1c", "2/3", "1/3", 0.2122], ["Pb", "1c", "2/3", "1/3", 0.6982], ["Sb", "1a", 0, 0, 0.3245], ["Sb", "1b", "1/3", "2/3", 0.8102]], "relaxed_in": "r²SCAN+rVV10", "starting_structure": "a calculated one from the Open Quantum Materials Database"}, "values": {"filled_shells": {"Rb 4p": {"electrons_per_atom": 6.0, "centre_eV": -12.41, "lower_mark_eV": -12.5, "upper_mark_eV": -12.3}, "K 3p": {"electrons_per_atom": 6.0, "centre_eV": -15.06, "lower_mark_eV": -15.1, "upper_mark_eV": -15.0}, "Pb 6s": {"electrons_per_atom": 1.8, "centre_eV": -8.44, "lower_mark_eV": -10.6, "upper_mark_eV": -4.8}, "Pb 6p": {"electrons_per_atom": 2.5, "centre_eV": -2.37, "lower_mark_eV": null, "upper_mark_eV": -1.0}, "Sb 5s": {"electrons_per_atom": 1.7, "centre_eV": -8.84, "lower_mark_eV": -10.7, "upper_mark_eV": -6.2}, "Sb 5p": {"electrons_per_atom": 3.7, "centre_eV": -2.02, "lower_mark_eV": -5.3, "upper_mark_eV": -0.9}}, "shares_within_0.3_eV_of_the_valence_band_top_percent": {"Sb 5p": 64, "Pb 6p": 19, "Pb 6s": 8, "Sb 5s": 1, "the rest": 8}, "shares_within_0.3_eV_of_the_conduction_band_bottom_percent": {"Pb 6p": 41, "Sb 5p": 22, "Sb 5s": 9, "Pb 6s": 7, "the rest": 20}, "shares_of_the_highest_filled_state_percent": {"Sb 5p": 72, "Pb 6p": 12, "Pb 6s": 11, "the rest": 6}, "shares_of_the_lowest_empty_state_percent": {"Pb 6p": 55, "Sb 5p": 21, "Sb 5s": 13, "Pb 6s": 1, "the rest": 11}}, "ground_state": {"method": "r²SCAN+rVV10", "program": "our DFT code", "energy_above_hull_meV_per_atom": 1, "magnetic_order": "none"}, "notes_on_the_results": {"notes": ["Part of Pb 6p lies far down, among the s bands, which pull its lower mark down to −7.3 eV, so that isn't given as a value.", "The highest energy at which Rb 4p holds most of the states is −12.25 eV, and the next band begins 1.05 eV above that. The highest energy at which K 3p holds most of the states is −15.00 eV, and the next band begins 2.40 eV above that."]}, "run_times": {"this_property": ["Our DFT code, r²SCAN+rVV10 single point with density of states (6 atoms, 192 k-points, 980-point k-mesh for the density of states): 15 s on 16 vCPUs (AMD EPYC)."]}}